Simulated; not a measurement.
{"formula": "Sr3Zn2In2Ge4", "space_group": "P-3m1", "property": "relaxed structure and formation energy", "method": {"name": "r²SCAN", "program": "dft", "known_error": "On alloys and other crystals with few anions or none in our tests, it missed measured formation enthalpies by 0.05 eV per atom and volumes by 1.5% on average. Its competing phases and elements may have used any of our builds. Put on one zero, their energies agreed within 0.13 meV per atom in nine of ten, but about one magnetic run in fifty ended in another state."}, "notes": ["A learned potential took the relaxation's first steps, and DFT finished it. No distortion of lower symmetry was looked for, except any that an order of spins or orbitals brings, so the crystal may be unstable against one.", "The hull is built from a list of measured and predicted phases of these elements, in the same method. Most of those were relaxed by a learned potential and then loosely by DFT, which in a few left the potential's cell as it was.", "The states at the Fermi level are averaged over about 0.1 eV.", "A label such as Sr1 counts that element's sites, in the structure's order.", "Our list of phases has no other structure of this formula, so none was compared."], "values": {"formation_energy_eV_per_atom": -0.528, "energy_above_hull_meV_per_atom": 3, "cohesive_energy_eV_per_atom": 3.13, "band_gap_eV": 0.0, "states_at_fermi_level_per_eV_per_atom": 0.05, "unenhanced_sommerfeld_coefficient_mJ_per_K2_per_mol_of_atoms": 0.12, "density_g_per_cm3": 5.42, "volume_Å3_per_atom": 25.43, "magnetic_order": "none", "dimensions_of_bonding": 3, "is_polar": false, "nearest_neighbours_Å": {"Zn–Ge": 2.55, "In–Ge": 2.69, "Sr–Ge": 3.21}, "neighbours": {"Sr1": "6 Ge at 3.38 Å and 6 Zn at 3.39 Å", "Sr2": "6 Ge (3 at 3.21 and 3 at 3.38 Å), 3 Zn at 3.37 Å and 3 In at 3.80 Å", "Zn": "3 Ge at 2.55 Å and 6 Sr (3 at 3.37 and 3 at 3.39 Å)", "In": "4 Ge (3 at 2.69 and 1 at 2.94 Å), 3 In at 3.29 Å and 3 Sr at 3.80 Å", "Ge1": "4 In (3 at 2.69 and 1 at 2.94 Å) and 3 Sr at 3.21 Å", "Ge2": "3 Zn at 2.55 Å and 6 Sr at 3.38 Å"}, "lowest_mixture_of_other_formulas": [{"formula": "SrZnGe", "space_group": "P6_3/mmc", "share_of_atoms": 0.545, "formation_energy_eV_per_atom": -0.63, "structure_is_by_analogy": true}, {"formula": "SrIn2Ge2", "space_group": "P-3m1", "share_of_atoms": 0.455, "formation_energy_eV_per_atom": -0.412, "structure_is_by_analogy": true}], "energy_above_that_mixture_meV_per_atom": 3}, "structure": {"cell": {"a": 4.413, "c": 16.585}, "sites": [["Sr", "1a", 0, 0, 0], ["Sr", "2c", 0, 0, 0.2676], ["Zn", "2d", "1/3", "2/3", 0.1349], ["In", "2d", "1/3", "2/3", 0.5628], ["Ge", "2d", "1/3", "2/3", 0.3852], ["Ge", "2d", "1/3", "2/3", 0.8663]], "relaxed_in": "r²SCAN", "before_relaxation": {"source": "a calculated one from the Alexandria database", "space_group": "P-3m1", "cell": {"a": 4.463, "c": 16.574}, "sites": [["Sr", "1a", 0, 0, 0], ["Sr", "2c", 0, 0, 0.2681], ["Zn", "2d", "1/3", "2/3", 0.1353], ["In", "2d", "1/3", "2/3", 0.5631], ["Ge", "2d", "1/3", "2/3", 0.3836], ["Ge", "2d", "1/3", "2/3", 0.8665]]}}, "notes_on_the_results": {"notes": ["The formation energy is relative to fcc Sr (ferromagnetic in r²SCAN, unlike the real metal; the moments lower that metal by about 8 meV per Sr atom), hcp Zn, tetragonal In and diamond Ge.", "No moments survive from a start with parallel spins.", "It has no gap, as the valence and conduction bands overlap, by at least 0.25 eV."]}, "run_times": {"relaxation_and_ground_state": ["The learned potential PET-MAD, first guess at the structure, which DFT may not use (11 atoms): 22 s on 4 vCPUs (AMD EPYC).", "r²SCAN single point, 4 runs (11 atoms): from 10 s (144 k-points, light settings) to 19 s (363 k-points) on 4 vCPUs (AMD EPYC), summing to 57 s.", "r²SCAN relaxation (11 atoms, 225 k-points, 5 steps): 13 s on 16 vCPUs (AMD EPYC).", "r²SCAN single point with band energies, 3 runs (11 atoms, 225 k-points): from 10 s (bands at 42 k-points) to 32 s (bands at 387 k-points) on 16 vCPUs (AMD EPYC), summing to 56 s.", "r²SCAN single point with band energies (11 atoms, 225 k-points, bands at 15 k-points): 17 s on 4 vCPUs (AMD EPYC).", "Together these used 25 vCPU-minutes."]}}